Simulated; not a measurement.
{"formula": "Zr2SnC", "space_group": "P6_3/mmc", "property": "Raman spectrum", "method": {"name": "harmonic modes at Γ, from force constants by perturbation theory in r²SCAN", "program": "The DFT code, with our own scripts for the modes and their symmetries", "known_error": "In our tests on 8 metals, half of 23 measured Raman lines were met within 2.1%, but three were 13 to 15% off."}, "notes": ["The lines' areas aren't calculated.", "The k-points can move a metal's low modes far: in our tests a denser mesh raised one by half in one metal, and made a large imaginary one real in another.", "The values leave out spin–orbit coupling."], "caution": "Some of these results are doubtful; see the notes after them.", "values": {"lines_allowed_by_symmetry": 4, "strongest_line_cm-1": null, "strongest_line_percent_of_area": null, "strongest_line_efficiency_1e-9_per_cm_per_sr": null, "total_efficiency_1e-9_per_cm_per_sr": null, "lines": [{"frequency_cm-1": 68, "symmetry": "E2g", "kinetic_energy_and_motion": "Sn 99%"}, {"frequency_cm-1": 167, "symmetry": "E2g", "kinetic_energy_and_motion": "Zr 99%"}, {"frequency_cm-1": 175, "symmetry": "E1g", "kinetic_energy_and_motion": "Zr 100%"}, {"frequency_cm-1": 242, "symmetry": "A1g", "kinetic_energy_and_motion": "Zr 100%"}], "optical_modes_by_where_symmetry_allows_them": {"Raman": "A1g + E1g + 2E2g", "infrared": "2A2u + 2E1u", "neither Raman nor infrared": "2B1g + 2B2u + 2E2u"}}, "structure": {"cell": {"a": 3.375, "c": 14.659}, "sites": [["Zr", "4f", "1/3", "2/3", 0.5851], ["Sn", "2c", "1/3", "2/3", 0.25], ["C", "2a", 0, 0, 0]], "relaxed_in": "r²SCAN", "starting_structure": "a calculated one from the Materials Project"}, "ground_state": {"method": "r²SCAN", "program": "dft", "energy_above_hull_meV_per_atom": 0, "magnetic_order": "none"}, "notes_on_the_results": {"notes": ["In r²SCAN the crystal has no gap, so any laser would be in resonance.", "A separate calculation of its harmonic spectrum, by frozen waves, found no imaginary mode at its own wavevectors."]}, "run_times": {"this_property": ["r²SCAN DFPT Γ-point phonons with their ground state (8 atoms, 900 k-points): 3.1 min on 16 vCPUs (AMD EPYC)."]}}